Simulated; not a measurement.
{"material": "amorphous Ge₃₇Te₅₆Se₇", "family": "selector and phase-change alloys", "design": {"base": "Te", "second": "Ge", "second_percent": 37, "third": "Se", "third_percent": 7, "fourth": null, "fourth_percent": 0}, "nominal_atomic_percent": {"Ge": 37.0, "Se": 7.0, "Te": 56.0}, "method": "One cell of this glass, which learned potentials quenched from the melt and DFT then relaxed. One cell's values scatter about the glass's. The melts were cooled under a load, which was chosen to bring six trial glasses near their measured densities. So fast a quench leaves more disorder than a real glass has, and the composition may really crystallise or unmix. VASP then calculated the cells in r²SCAN+rVV10 at one k-point, without spin. A cell counts as relaxed if no force is over 0.15 eV/Å. A learned potential proposes how the ions follow a strain or a field, and directions in which it slides are pinned. That can leave one cell's modulus a fifth too high. The moduli are Voigt's averages, an upper bound. Neighbours are counted within 0.4 Å of the sum of their covalent radii but not across four-membered rings, and their means are over the atoms. The mean bond length averages each kind of bond's median. The formation energy is from the elements' crystals and molecules, whose runs had their own cutoff and k-meshes, with no correction. The electrons' responses are plain r²SCAN's. The spectrum is of independent electrons on a finer mesh, with the empty bands raised by HSE06's shift. Tauc's line is fitted where α is 100,000 to 400,000 per cm. The index is at 1550 nm, from that spectrum alone. The index leaves out the defects' absorption, below the Tauc gap or under 0.25 eV in r²SCAN. A nearly gapless cell's index can be a fifth from the others'.", "check_against_measurements": {"summary": "Against measurements on chalcogenide films and glasses, this method's mean error, and its root-mean-square error in a change, were: density 3% low and 4% (32 cases, and 1 with no value); Young's modulus 14% low and 20% (32 cases); index 7% high and 11% (18 cases); dielectric constant κ 4% high and 24% (8 cases, and 2 with no value); Tauc gap 22% low and 29% (27 cases). Over amorphous materials of all sorts, they were 1% high and 2% for 50 bond lengths, and 1% high and 13% for 53 coordination numbers. Between like materials the Tauc gap did no better than predicting no change. There were too few cases to judge dielectric constant κ. No formation energy or thermal conductivity was compared.", "properties": {"density": {"bar": "met", "least_change_taken_as_resolved": "10%"}, "Young's modulus": {"bar": "missed, with an error in a change of 20%, against a bar of 13% and 44% for predicting no change", "least_change_taken_as_resolved": "22%"}, "refractive index": {"bar": "missed, with an error in a change of 11%, against a bar of 3.5% and 22% for predicting no change", "least_change_taken_as_resolved": "13%"}, "mean bond length": {"bar": "missed, with an error in a change of 2.7% among films, against a bar of 2% and 22% for predicting no change", "least_change_taken_as_resolved": "4%"}, "mean coordination number": {"bar": "missed, with an error in a change of 13% (15% among films), against a bar of 10% and 69% for predicting no change", "least_change_taken_as_resolved": "17%"}}, "failed": {"Tauc gap, between like materials": "an error in a change of 29%, against a bar of 9% and 24% for predicting no change"}}, "atoms_in_the_cell": {"Ge": 37, "Se": 7, "Te": 56}, "density_g_per_cm3": 5.219, "youngs_modulus_gpa": 20.994, "mean_coordination": 2.76, "mean_bond_length_angstrom": 2.645, "formation_energy_ev_per_atom": 0.03, "static_dielectric_constant": 26.819, "refractive_index": 4.165, "tauc_gap_ev": 0.541, "bulk_modulus_gpa": 18.872, "shear_modulus_gpa": 7.985, "electronic_dielectric_constant": 15.263, "hse06_gap_between_levels_at_gamma_ev": 0.807, "failures": [], "structure_from_the_learned_potential": {"cubic_cell_side_angstrom": 14.795, "positions_angstrom": {"Ge": [[5.792, 5.299, 11.452], [1.307, 14.121, 4.693], [12.144, 4.156, 8.482], [5.351, 12.71, 0.749], [8.307, 4.382, 10.12], [3.349, 14.658, 12.83], [8.623, 1.179, 8.952], [10.981, 12.349, 12.355], [4.395, 1.131, 6.215], [3.663, 6.278, 0.134], [9.826, 13.744, 6.466], [3.073, 9.888, 1.855], [11.594, 0.445, 0.065], [1.719, 1.071, 1.381], [11.974, 3.946, 12.565], [3.942, 7.897, 11.486], [11.1, 11.024, 14.515], [1.392, 9.137, 3.489], [9.153, 3.553, 0.91], [11.712, 8.49, 4.634], [7.794, 12.614, 7.291], [2.653, 7.775, 7.889], [12.744, 8.045, 8.332], [5.114, 3.276, 2.601], [0.832, 10.45, 9.591], [1.586, 14.299, 8.25], [12.496, 9.113, 10.565], [1.901, 3.396, 13.542], [12.725, 2.802, 0.068], [7.171, 13.868, 3.841], [14.202, 6.582, 5.076], [0.609, 3.037, 6.555], [4.708, 7.627, 4.327], [5.063, 6.883, 7.859], [14.132, 12.426, 1.625], [10.514, 8.211, 1.061], [10.679, 6.797, 13.868]], "Se": [[0.24, 7.216, 2.788], [12.14, 14.407, 12.651], [9.029, 9.925, 0.233], [5.446, 7.052, 13.366], [14.769, 9.083, 11.362], [10.641, 0.029, 8.409], [12.858, 5.983, 13.633]], "Te": [[3.038, 9.264, 5.601], [4.279, 1.385, 10.941], [6.391, 11.857, 5.294], [14.182, 5.838, 8.486], [8.997, 1.049, 0.249], [6.536, 14.444, 8.601], [0.921, 0.351, 13.622], [14.395, 9.851, 7.356], [3.434, 5.383, 3.729], [14.336, 14.687, 6.688], [0.42, 3.459, 1.072], [5.403, 8.721, 2.081], [5.324, 0.25, 14.43], [10.39, 8.687, 12.046], [3.072, 5.367, 10.523], [11.864, 11.585, 10.017], [0.665, 13.003, 10.342], [8.542, 13.202, 12.043], [8.296, 10.443, 8.555], [9.708, 7.25, 3.291], [8.337, 3.385, 7.538], [10.759, 5.535, 10.156], [11.422, 12.962, 1.585], [1.683, 9.316, 14.547], [11.44, 3.955, 2.026], [1.845, 5.575, 6.046], [3.467, 12.39, 2.543], [10.207, 10.697, 4.194], [2.213, 1.982, 4.694], [13.607, 3.899, 4.693], [6.736, 7.337, 5.878], [7.583, 4.176, 2.909], [3.54, 13.343, 6.848], [0.932, 12.034, 14.164], [3.282, 12.13, 12.06], [4.504, 3.657, 14.709], [3.354, 10.106, 9.208], [10.576, 7.902, 7.006], [11.037, 3.652, 6.18], [1.584, 6.074, 13.071], [2.105, 1.846, 9.311], [8.688, 5.12, 13.625], [12.849, 9.342, 0.719], [7.232, 11.019, 11.058], [14.344, 0.091, 2.648], [5.06, 0.564, 3.541], [14.631, 11.199, 3.973], [8.796, 2.057, 11.338], [7.748, 12.548, 1.695], [9.062, 0.64, 4.657], [6.339, 7.641, 10.054], [5.259, 10.876, 13.744], [13.008, 1.967, 9.615], [11.823, 12.301, 5.74], [4.815, 4.352, 8.315], [14.334, 3.542, 11.432]]}}, "structure_relaxed_by_dft": {"cubic_cell_side_angstrom": 14.895, "positions_angstrom": {"Ge": [[5.844, 5.261, 11.497], [1.289, 14.134, 4.716], [12.328, 4.23, 8.541], [5.501, 12.814, 0.668], [8.434, 4.44, 10.307], [3.458, 14.7, 12.869], [8.793, 1.267, 9.01], [11.08, 12.402, 12.436], [4.47, 1.187, 6.234], [3.769, 6.103, 0.13], [9.895, 13.968, 6.454], [3.198, 10.188, 1.946], [11.68, 0.389, 0.166], [1.737, 1.129, 1.339], [11.86, 4.094, 12.632], [4.062, 7.888, 11.594], [11.156, 11.126, 14.625], [1.581, 9.383, 3.596], [9.211, 3.574, 0.941], [11.784, 8.525, 4.54], [7.853, 12.88, 7.267], [2.564, 7.578, 7.937], [12.781, 8.108, 8.386], [5.105, 3.587, 2.633], [0.805, 10.388, 9.664], [1.594, 14.389, 8.355], [12.528, 9.151, 10.637], [1.629, 3.366, 13.404], [12.68, 2.826, 0.04], [7.262, 14.248, 3.726], [14.73, 6.341, 5.549], [0.609, 2.775, 6.694], [4.613, 7.639, 4.204], [4.992, 6.691, 7.94], [14.193, 12.477, 1.711], [10.404, 8.307, 1.026], [10.642, 6.939, 13.91]], "Se": [[0.789, 7.277, 2.838], [12.186, 14.481, 12.811], [9.021, 10.07, 0.107], [5.541, 6.977, 13.512], [14.811, 9.012, 11.441], [10.795, 0.133, 8.384], [12.823, 6.115, 13.723]], "Te": [[3.137, 9.206, 5.75], [4.302, 1.318, 10.933], [6.326, 12.33, 5.262], [14.378, 5.95, 8.356], [9.046, 1.04, 0.381], [6.686, 14.669, 8.714], [1.043, 0.44, 13.643], [14.352, 10.013, 7.453], [2.968, 5.612, 3.169], [14.438, 14.857, 6.738], [0.307, 3.457, 0.915], [5.489, 8.944, 2.145], [5.54, 0.186, 14.351], [10.331, 8.801, 12.022], [3.083, 5.365, 10.748], [11.976, 11.656, 10.092], [0.712, 12.951, 10.409], [8.624, 13.226, 12.141], [8.377, 10.665, 8.494], [9.632, 7.378, 3.275], [8.483, 3.518, 7.668], [10.907, 5.637, 10.203], [11.462, 12.98, 1.66], [1.555, 9.504, 0.028], [11.476, 3.978, 2.092], [2.329, 5.181, 6.038], [3.549, 12.713, 2.449], [10.193, 10.673, 4.252], [2.218, 1.856, 4.734], [13.794, 3.849, 4.855], [6.469, 6.713, 5.729], [7.592, 4.391, 2.851], [3.628, 13.504, 6.965], [0.863, 12.059, 14.324], [3.269, 12.122, 12.158], [4.408, 3.481, 0.047], [3.317, 9.952, 9.234], [10.685, 7.883, 6.973], [11.163, 3.676, 6.287], [1.65, 6.238, 13.251], [1.829, 1.731, 9.765], [8.82, 5.066, 13.656], [12.795, 9.352, 0.778], [7.236, 11.164, 10.978], [14.449, 0.069, 2.664], [5.09, 0.859, 3.488], [14.618, 11.173, 4.042], [8.953, 2.053, 11.435], [7.854, 12.626, 1.749], [9.23, 0.791, 4.617], [6.383, 7.582, 10.054], [5.277, 10.889, 13.868], [13.32, 2.101, 9.757], [11.8, 12.398, 5.732], [4.842, 4.182, 8.586], [14.378, 3.963, 11.573]]}}, "run_times": ["melt and quench on a learned NEP in LAMMPS, and an anneal on PET-MAD-S 1.6, 6 runs (100 atoms): 775 to 1,205 s each on 4 vCPUs (AMD EPYC).", "r²SCAN+rVV10 relaxation in VASP, 6 runs (100 atoms): 606 to 1,478 s each on 16 vCPUs (AMD EPYC, Intel Xeon).", "r²SCAN response to a field in VASP, 4 runs (100 atoms): 1,554 to 3,648 s each on 16 vCPUs (AMD EPYC).", "r²SCAN+rVV10 force constants in VASP, 4 runs (100 atoms): 397 to 776 s each on 16 vCPUs (AMD EPYC, Intel Xeon).", "r²SCAN+rVV10 elastic constants in VASP, 6 runs (100 atoms): 849 to 1,468 s each on 16 vCPUs (AMD EPYC, Intel Xeon).", "HSE06 levels in VASP, 4 runs (100 atoms): 154 to 304 s each on 16 vCPUs (AMD EPYC).", "r²SCAN optical spectrum in VASP, 4 runs (100 atoms): 448 to 822 s each on 16 vCPUs (AMD EPYC)."]}